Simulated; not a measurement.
{"film": "amorphous In–Ga–Zn oxide (In:Ga:Zn = 2:1:1)", "defect": "none", "method": "Plane-wave PAW DFT in VASP 6.6.1, with the potentials In_d, Ga_d_GW, Zn, O and H, at 450 eV, in a periodic amorphous cell of about 72 metal atoms, made self-consistent at the one k-point (¼, ¼, ¼). Each run begins with a rough one in PBEsol, which in a charged cell gives a BRMIX warning, as it starts from neutral atoms. Every run is a single point at a structure that r²SCAN relaxed in our DFT code, in a cell that a learned potential had quenched. r²SCAN and LAK are meta-GGAs, and HSE06 is a screened hybrid. A quadrupole coupling, as NMR sees it, is C_Q = eQV_zz/h, where V_zz is the largest principal value in size of the electric field gradient at the nucleus, with the atoms at rest and no spin. η is that tensor's asymmetry, from 0 to 1, and near 1 the sign of C_Q means little. Q is 2.85783 for ²H, −25.58 for ¹⁷O, 772 for ¹¹⁵In, 107 for ⁷¹Ga and 122 for ⁶⁷Zn, in mb (Pyykkö, Mol. Phys. 116, 1328, 2018), the last good to 8%. The cores are frozen, so their polarisation is left out. Semicore r²SCAN frees the s and p shells under the metals' d shells, with their _sv_GW potentials at 520 eV. In, Ga and Zn count as bonded to O within 2.65, 2.35 and 2.5 Å, and to H within 2.45, 2.2 and 2.25, and H to O within 1.3.", "film's_making": "The film is modelled by 8 cubic, periodic and stoichiometric cells of 171 atoms, with no surface and no hydrogen of their own. A learned potential cooled each from a melt, at 10 K/ps from 1,900 to 700 K, at no pressure. r²SCAN relaxed the cells to zero pressure, though a cube keeps a shear stress of about 1 GPa, and aged them: it put a vacancy (neutral, and +2) or a proton at each O, or a hydride beside each metal atom, relaxed, undid that and relaxed again, and kept any form that was over 0.04 eV lower with no O–O or metal–metal bond. A wider search can still find lower ones. A sputtered or ALD film isn't made so, and its structure may differ.", "known_errors": "Against PySCF's r²SCAN with all electrons in 11 small molecules, the gradients at In, Ga and Zn were on average 10 to 12% too small with the usual potentials, and 2 to 4% with semicore ones, which free the next s and p shells. With either they were about 4% too small at O, and 3% too large at H. In four cells of amorphous InGaZnO₄, semicore potentials raised In's by 10%, Ga's by 9% and Zn's by 4%. No value here is corrected for that. In five defects' cells with the usual potentials, a cutoff of 600 eV or four k-points moved an element's in r²SCAN by under 1% on average. No larger cell was tried, and no second code has repeated a film.", "lab_check": "Against seven measured couplings of Zn, Ga and O in crystalline oxides and hydroxides, r²SCAN's median miss was 20%, which misses our bar of 15%, LAK's 20% and HSE06's 18%. r²SCAN's were 20 to 26% too small at three Ga, 43% at the one Zn, and up to 17% too large at three O. With semicore potentials, which we tried afterwards, its median miss was 18%. We found none at In or H, or in a film.", "series": "Quadrupole couplings: perfect cells of amorphous In–Ga–Zn oxide (In:Ga:Zn = 2:1:1)", "cell": {"name": "cell 8", "atoms": "In36 Ga18 Zn18 O99", "side_Å": 12.94, "film's_density_g/cm³": 6.1}, "¹¹⁵In": {"columns": "the atom (and its neighbours), its shortest and longest bonds in Å, C_Q in MHz in r²SCAN, LAK, HSE06 and semicore r²SCAN, and η in r²SCAN", "rows": ["0 (6 O) 2.11 2.23 -149 -145 -156 -156 0.94", "1 (6 O) 2.09 2.39 -216 -214 -228 -237 0.73", "2 (6 O) 2.05 2.60 -203 -202 -215 -224 0.54", "3 (6 O) 2.11 2.43 -265 -262 -279 -281 0.38", "4 (6 O) 2.16 2.36 -168 -166 -178 -193 0.58", "5 (5 O) 2.07 2.25 129 127 134 141 0.64", "6 (5 O) 2.05 2.20 -284 -281 -298 323 1.00", "7 (5 O) 2.00 2.36 -221 -219 -234 -227 0.58", "8 (6 O) 2.04 2.53 -261 -259 -276 -289 0.72", "9 (6 O) 2.10 2.23 -91 -90 -96 -103 0.78", "10 (6 O) 2.10 2.36 133 133 139 136 0.76", "11 (6 O) 2.10 2.32 53 53 57 49 0.48", "12 (6 O) 2.11 2.25 102 101 106 -100 0.88", "13 (6 O) 2.03 2.42 -344 -342 -363 364 0.95", "14 (6 O) 2.08 2.58 233 232 242 238 0.35", "15 (5 O) 2.12 2.20 -82 -81 -88 -94 0.55", "16 (6 O) 2.12 2.30 -98 -96 -104 -119 0.85", "17 (5 O) 2.10 2.18 223 221 234 241 0.71", "18 (6 O) 2.07 2.23 132 132 139 138 0.90", "19 (6 O) 2.08 2.28 106 104 111 107 0.62", "20 (6 O) 2.07 2.23 -150 -150 -158 -156 0.74", "21 (4 O) 2.01 2.11 -188 -186 -198 -207 0.79", "22 (7 O) 2.07 2.44 -255 -253 -268 -267 0.96", "23 (6 O) 2.11 2.29 240 237 254 269 0.61", "24 (5 O) 2.07 2.22 169 168 177 183 0.63", "25 (6 O) 2.14 2.41 218 216 230 243 0.79", "26 (6 O) 2.15 2.35 -135 -132 -143 -156 0.68", "27 (6 O) 2.10 2.48 108 108 114 109 0.38", "28 (6 O) 2.05 2.53 360 357 378 396 0.73", "29 (6 O) 2.14 2.28 -140 -139 -147 -157 0.50", "30 (5 O) 2.05 2.16 202 201 211 224 0.33", "31 (6 O) 2.08 2.33 -165 -162 -176 188 0.99", "32 (6 O) 2.12 2.34 203 200 213 220 0.83", "33 (7 O) 2.13 2.62 -166 -164 -175 -165 0.64", "34 (5 O) 2.05 2.36 185 183 195 198 0.56", "35 (6 O) 2.14 2.33 211 209 222 231 0.60"], "mean_size_of_C_Q_MHz": {"all": {"r²SCAN": 183, "LAK": 181, "HSE06": 193, "semicore r²SCAN": 198}, "the 8 with 5 O": {"r²SCAN": 187, "LAK": 185, "HSE06": 196, "semicore r²SCAN": 204}, "the 25 with 6 O": {"r²SCAN": 179, "LAK": 178, "HSE06": 189, "semicore r²SCAN": 194}}}, "⁷¹Ga": {"columns": "the atom (and its neighbours), its shortest and longest bonds in Å, C_Q in MHz in r²SCAN, LAK, HSE06 and semicore r²SCAN, and η in r²SCAN", "rows": ["36 (5 O) 1.83 2.19 -19.8 -20.0 -20.6 -21.4 0.46", "37 (4 O) 1.81 1.89 -25.4 -25.6 -26.8 -28.0 0.77", "38 (5 O) 1.88 2.10 -18.7 -18.7 -19.4 -20.2 0.77", "39 (5 O) 1.85 1.98 9.0 9.1 9.3 10.0 0.51", "40 (5 O) 1.88 2.16 11.2 11.3 11.6 12.4 0.36", "41 (4 O) 1.85 1.92 -16.3 -16.4 -16.9 -17.6 0.73", "42 (4 O) 1.81 1.95 22.8 23.1 23.6 24.7 0.72", "43 (4 O) 1.86 1.92 14.8 14.8 15.4 16.1 0.81", "44 (4 O) 1.81 1.93 17.9 18.0 18.6 19.4 0.30", "45 (5 O) 1.82 2.31 -21.6 -21.9 -22.5 -22.9 0.45", "46 (4 O) 1.80 1.90 22.6 22.6 23.4 24.7 0.59", "47 (5 O) 1.88 2.10 -16.5 -16.7 -17.2 -18.1 0.75", "48 (4 O) 1.81 1.86 20.0 19.9 20.5 21.9 0.49", "49 (4 O) 1.81 1.95 15.4 15.4 16.1 16.4 0.52", "50 (4 O) 1.83 1.92 16.3 16.4 17.1 18.1 0.25", "51 (4 O) 1.81 1.91 -17.5 -17.7 -18.4 -19.4 0.84", "52 (5 O) 1.89 2.02 16.7 16.8 17.0 17.9 0.87", "53 (4 O) 1.87 1.90 -13.2 -13.3 -13.7 -14.1 0.77"], "mean_size_of_C_Q_MHz": {"all": {"r²SCAN": 17.5, "LAK": 17.6, "HSE06": 18.2, "semicore r²SCAN": 19.1}, "the 11 with 4 O": {"r²SCAN": 18.4, "LAK": 18.5, "HSE06": 19.1, "semicore r²SCAN": 20.0}, "the 7 with 5 O": {"r²SCAN": 16.2, "LAK": 16.3, "HSE06": 16.8, "semicore r²SCAN": 17.6}}}, "⁶⁷Zn": {"columns": "the atom (and its neighbours), its shortest and longest bonds in Å, C_Q in MHz in r²SCAN, LAK, HSE06 and semicore r²SCAN, and η in r²SCAN", "rows": ["54 (4 O) 1.91 2.04 13.7 13.9 14.2 14.1 0.30", "55 (4 O) 1.95 2.05 21.7 22.2 22.2 21.8 0.53", "56 (5 O) 1.99 2.15 19.2 19.6 19.5 19.6 0.70", "57 (4 O) 1.89 2.00 -16.1 -16.4 -16.9 -16.3 0.56", "58 (4 O) 1.97 2.03 22.6 23.2 22.7 24.7 0.12", "59 (4 O) 1.91 2.12 -22.3 -22.6 -23.6 -22.9 0.94", "60 (4 O) 1.87 2.07 -30.2 -30.4 -31.7 -30.0 0.34", "61 (5 O) 1.93 2.26 29.7 30.3 29.9 30.7 0.60", "62 (4 O) 1.94 2.11 21.2 21.8 21.9 22.1 0.29", "63 (4 O) 1.94 2.01 -10.6 -10.7 -11.0 -10.5 0.83", "64 (4 O) 1.90 2.07 20.7 21.1 21.1 21.1 0.35", "65 (4 O) 1.92 2.10 26.7 27.4 27.2 27.5 0.36", "66 (5 O) 1.96 2.32 29.6 30.4 29.9 31.3 0.46", "67 (4 O) 1.89 2.29 -31.1 -31.5 -32.6 -32.7 0.84", "68 (4 O) 1.87 2.32 36.4 37.0 37.2 38.0 0.95", "69 (6 O) 2.07 2.21 8.2 8.5 8.4 7.4 0.64", "70 (4 O) 1.89 2.01 -20.3 -20.6 -21.5 -20.4 0.47", "71 (4 O) 1.93 2.02 17.9 18.3 18.1 18.5 0.81"], "mean_size_of_C_Q_MHz": {"all": {"r²SCAN": 22.1, "LAK": 22.5, "HSE06": 22.8, "semicore r²SCAN": 22.8}, "the 14 with 4 O": {"r²SCAN": 22.3, "LAK": 22.6, "HSE06": 23.0, "semicore r²SCAN": 22.9}, "the 3 with 5 O": {"r²SCAN": 26.2, "LAK": 26.8, "HSE06": 26.4, "semicore r²SCAN": 27.2}}}, "¹⁷O": {"columns": "the atom (and its neighbours), its shortest and longest bonds in Å, C_Q in MHz in r²SCAN, LAK, HSE06 and semicore r²SCAN, and η in r²SCAN", "rows": ["72 (In2Ga) 1.81 2.17 4.64 4.30 4.91 4.64 0.39", "73 (In2GaZn) 1.82 2.40 -3.15 -2.95 -3.29 -3.15 0.81", "74 (In3Ga) 1.93 2.22 -2.04 -2.00 -2.06 -2.04 0.79", "75 (InGaZn) 1.81 2.05 4.49 4.07 4.69 4.50 0.68", "76 (In3Ga) 1.92 2.36 3.46 -3.31 3.66 3.46 0.99", "77 (In4) 2.06 2.23 2.18 2.00 2.31 2.17 0.78", "78 (In2Zn) 1.96 2.10 5.78 5.40 6.03 5.77 0.39", "79 (InGaZn2) 1.95 2.17 3.15 2.94 3.30 3.15 0.58", "80 (InGaZn) 1.86 2.15 5.58 5.26 5.77 5.59 0.91", "81 (In4) 2.12 2.24 -2.37 -2.29 -2.44 -2.35 0.63", "82 (InGa2) 1.81 2.20 -4.62 -4.37 -4.77 -4.63 0.41", "83 (In3Zn) 2.02 2.31 2.32 2.22 2.48 2.33 0.35", "84 (In2Ga) 1.89 2.12 4.87 4.45 5.16 4.87 0.13", "85 (InGaZn) 1.91 2.16 5.00 4.64 5.22 5.00 0.76", "86 (In2GaZn) 1.98 2.11 1.83 1.70 1.96 1.82 0.51", "87 (InGa) 1.81 2.08 4.15 -3.87 -4.35 4.16 1.00", "88 (In2Zn2) 1.91 2.33 3.21 3.04 3.31 3.19 0.69", "89 (In2GaZn) 1.91 2.21 -2.92 -2.93 2.98 -2.92 0.97", "90 (Ga2Zn2) 1.87 2.31 -3.05 -2.86 -3.16 -3.05 0.79", "91 (In2Ga2) 1.85 2.39 -3.05 -2.93 -3.13 -3.05 0.55", "92 (In3Zn) 2.05 2.23 -2.05 -1.87 -2.22 -2.06 0.60", "93 (In2GaZn) 1.89 2.43 -2.91 -2.78 -2.95 -2.91 0.22", "94 (In3Ga) 1.89 2.48 -3.71 -3.59 -3.81 -3.71 0.47", "95 (In2Ga) 1.83 2.11 4.88 4.52 5.07 4.88 0.48", "96 (InGaZn2) 1.90 2.29 3.82 3.70 3.97 3.81 0.85", "97 (In4) 2.09 2.53 -3.17 -3.05 -3.31 -3.14 0.67", "98 (In2Ga) 1.88 2.25 3.34 3.06 3.53 3.34 0.35", "99 (InGaZn2) 1.87 2.22 -3.11 -3.01 -3.20 -3.13 0.98", "100 (InGaZn) 1.83 2.19 3.46 3.21 3.65 3.46 0.94", "101 (In3Ga) 1.92 2.39 2.65 2.48 2.79 2.64 0.52", "102 (In2Zn) 1.94 2.17 4.49 4.15 4.76 4.49 0.32", "103 (InGa2Zn) 1.85 2.29 -3.10 -2.97 -3.18 -3.10 0.80", "104 (In3Zn) 2.04 2.22 1.94 1.89 2.00 1.94 0.49", "105 (In4) 2.14 2.38 2.85 2.75 2.95 2.84 0.74", "106 (In2GaZn) 1.95 2.30 -1.60 -1.56 -1.54 -1.58 0.58", "107 (In3Zn) 2.05 2.19 2.88 2.63 3.09 2.89 0.17", "108 (In3Ga) 1.89 2.62 -3.90 -3.72 -4.04 -3.91 0.94", "109 (InGa2Zn) 1.89 2.36 -3.48 -3.41 -3.56 -3.49 0.58", "110 (In3Ga) 1.82 2.53 -4.43 -4.24 -4.57 -4.43 0.72", "111 (GaZn3) 1.90 2.32 2.11 2.11 2.14 2.10 0.83", "112 (InGa2Zn) 1.96 2.16 -1.42 1.26 -1.59 -1.42 0.95", "113 (InGaZn2) 1.88 2.23 4.00 3.85 4.11 4.01 0.59", "114 (In3Zn) 1.96 2.23 -2.33 -2.21 -2.46 -2.32 0.53", "115 (In3Ga) 2.05 2.23 3.06 2.88 3.22 3.06 0.46", "116 (InGaZn) 1.83 2.10 5.41 5.12 5.58 5.41 0.18", "117 (In2GaZn) 1.93 2.44 -3.52 -3.40 -3.62 -3.51 0.55", "118 (In4) 2.14 2.58 2.05 1.85 2.24 2.04 0.80", "119 (In3Zn) 1.87 2.42 2.44 2.23 2.54 2.45 0.17", "120 (InGa2) 1.82 2.11 6.13 5.75 6.31 6.14 0.28", "121 (In2Ga) 1.90 2.07 4.60 4.23 4.86 4.60 0.60", "122 (In2GaZn) 1.97 2.23 1.65 1.53 1.67 1.65 0.47", "123 (Ga2Zn) 1.83 2.05 -5.10 -4.85 -5.30 -5.13 0.85", "124 (In3) 2.01 2.18 4.30 3.82 4.65 4.29 0.58", "125 (In2Ga) 1.86 2.19 3.60 3.26 3.79 3.60 0.50", "126 (InGa2) 1.83 2.16 4.48 4.21 4.67 4.48 0.40", "127 (In3GaZn) 1.90 2.60 1.57 1.50 1.65 1.58 0.95", "128 (In3Zn) 1.99 2.31 -3.10 -2.92 -3.28 -3.09 0.82", "129 (In3Ga) 1.88 2.23 1.53 1.46 1.55 1.52 0.39", "130 (In3Zn) 2.07 2.20 -1.83 -1.69 -1.98 -1.83 0.27", "131 (In2Zn2) 1.99 2.21 -2.23 -2.12 -2.27 -2.21 0.72", "132 (In3Ga) 1.84 2.36 -2.05 -1.98 -2.08 -2.06 0.61", "133 (In3) 2.12 2.20 4.81 4.49 5.07 4.81 0.71", "134 (InGa2) 1.80 2.20 4.77 4.49 4.95 4.78 0.95", "135 (InGaZn) 1.88 2.19 4.04 3.79 4.18 4.05 0.42", "136 (In2GaZn) 1.91 2.41 -1.92 -1.93 -1.94 -1.92 0.67", "137 (In2GaZn) 1.87 2.36 -2.40 -2.27 -2.50 -2.42 0.55", "138 (InGa2Zn) 1.92 2.29 1.49 1.50 -1.45 1.47 0.87", "139 (InGa2) 1.85 2.20 5.75 5.41 5.98 5.76 0.76", "140 (In3Zn) 2.11 2.20 -0.96 -0.90 -0.96 -0.96 0.80", "141 (In2GaZn) 2.00 2.23 -2.13 -1.99 -2.25 -2.14 0.44", "142 (In2Zn2) 1.99 2.23 -1.65 -1.50 -1.85 -1.65 0.90", "143 (InGa2) 1.88 2.21 5.37 5.02 5.61 5.39 0.32", "144 (In2Zn2) 1.93 2.20 -0.63 0.65 -0.71 -0.64 0.91", "145 (InGaZn) 1.81 2.10 5.20 4.80 5.42 5.20 0.75", "146 (In2Ga) 1.81 2.18 4.42 4.11 4.63 4.43 0.28", "147 (InGa2Zn) 1.86 2.14 2.64 2.51 2.78 2.65 0.63", "148 (In3Zn) 2.00 2.28 2.73 2.61 2.85 2.71 0.73", "149 (In2GaZn) 1.95 2.30 -1.98 -1.87 -2.07 -1.96 0.91", "150 (In3Ga) 2.02 2.29 2.10 2.03 2.15 2.09 0.91", "151 (In4) 2.02 2.37 -2.25 -2.08 -2.39 -2.24 0.27", "152 (In3Zn) 1.98 2.28 1.72 1.56 1.78 1.70 0.56", "153 (InGaZn) 1.85 2.21 2.33 2.23 2.32 2.33 0.45", "154 (In3Ga) 1.95 2.26 1.91 1.74 -2.04 1.91 0.98", "155 (In3Zn) 2.04 2.26 -3.54 -3.31 -3.76 -3.53 0.07", "156 (In3) 2.08 2.16 -3.00 -2.79 -3.18 -2.99 0.85", "157 (In2Zn2) 1.89 2.33 3.54 3.33 3.71 3.54 0.68", "158 (In2Zn2) 1.94 2.23 2.34 2.11 2.52 2.34 0.83", "159 (In4) 2.14 2.21 1.29 1.26 1.33 1.27 0.67", "160 (InGaZn2) 1.83 2.26 3.43 3.19 3.56 3.43 0.57", "161 (InZn3) 1.89 2.25 1.42 1.33 1.48 1.42 0.36", "162 (In3Zn) 1.95 2.22 -3.02 -2.95 -3.00 -2.99 0.71", "163 (In2GaZn) 1.89 2.23 2.37 2.23 2.50 2.37 0.35", "164 (InGaZn) 1.83 2.17 2.25 2.09 2.38 2.25 0.42", "165 (In3) 2.07 2.17 5.38 5.03 5.64 5.38 0.29", "166 (InGaZn) 1.83 2.25 5.11 4.76 5.33 5.11 0.71", "167 (InGaZn) 1.92 2.14 5.57 5.21 5.76 5.57 0.60", "168 (InGaZn2) 1.85 2.18 3.88 3.75 4.00 3.88 0.98", "169 (In3Ga) 1.98 2.32 2.00 1.80 2.19 2.00 0.78", "170 (In4) 2.07 2.33 -1.20 1.15 -1.28 -1.20 0.95"], "mean_size_of_C_Q_MHz": {"all": {"r²SCAN": 3.18, "LAK": 2.99, "HSE06": 3.32, "semicore r²SCAN": 3.18}, "the 31 with 3 metals": {"r²SCAN": 4.6, "LAK": 4.29, "HSE06": 4.81, "semicore r²SCAN": 4.61}, "the 66 with 4 metals": {"r²SCAN": 2.52, "LAK": 2.39, "HSE06": 2.62, "semicore r²SCAN": 2.51}}}, "run_times": ["r²SCAN ground state, with core levels and field gradients, in VASP (171 atoms): 1,074 s on 16 vCPUs (Intel Xeon).", "LAK ground state, with core levels and field gradients, in VASP (171 atoms): 758 s on 16 vCPUs (AMD EPYC).", "HSE06 ground state, with core levels and field gradients, in VASP (171 atoms): 4,353 s on 16 vCPUs (AMD EPYC).", "semicore r²SCAN ground state, with core levels and field gradients, in VASP (171 atoms): 3,033 s on 16 vCPUs (AMD EPYC)."]}